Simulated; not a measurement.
{"formula": "Cr5B2As", "space_group": "I4/mcm", "property": "orbital make-up of the electronic states", "method": {"name": "r²SCAN, with Löwdin's projections of the states", "program": "our DFT code", "known_error": "In our tests on 61 crystals, our DFT code and VASP agreed within 0.05 eV on a centre and 1 point on a share nine times in ten, but another choice of orbitals often changes a share by 10 to 60% of itself, and typically moves a centre by 0.1 eV, or by 0.3 for an early metal's d and 0.7 for a metal's p."}, "notes": ["Our DFT code projects the states on free atoms' orbitals, made orthogonal by Löwdin's method, and our own script averages over energy, so counts and shares are approximate.", "A shell's centre is the mean energy of the middle 80% of its filled states, over all its element's atoms, and its marks are the means around their 10% and 90% points. Its count includes its share of the bonds, so a formally empty shell has one too.", "Energies are from the Fermi level, and states are counted down to −17 eV. A shell may have gaps between its marks, so its centre is a mean and needn't be a level. Weight in a distant band can pull a mark far out, and the centre too.", "Densities of states are of both spins, and are converged to about 5%, except beside narrow peaks and in dips. Those at the Fermi level are averaged over about 0.1 eV, so beside a steep edge they take in its tail.", "The rest of the states lies in shells that aren't named, such as most elements' outer s, or in no orbital, as between the atoms. Most metals' empty p shells aren't projected on, so their neighbours' counts and shares take in part of that weight.", "The remaining notes are on the crystal's structure and ground state.", "r²SCAN puts the magnetic metals Cr, Fe and Co too low in energy beside many of their compounds, so one that has been made can seem unstable, most of all where that element is among its competing phases.", "r²SCAN can give a metal moments that are too large, or that the real one lacks, and can choose the wrong order."], "values": {"filled_shells": {"Cr 3d": {"electrons_per_atom": 5.1, "centre_eV": -2.61, "lower_mark_eV": -5.8, "upper_mark_eV": -0.6}, "B 2p": {"electrons_per_atom": 2.6, "centre_eV": -4.49, "lower_mark_eV": -7.9, "upper_mark_eV": -2.3}, "As 4s": {"electrons_per_atom": 1.4, "centre_eV": -13.07, "lower_mark_eV": -13.7, "upper_mark_eV": -8.4}, "As 4p": {"electrons_per_atom": 3.7, "centre_eV": -5.31, "lower_mark_eV": -7.0, "upper_mark_eV": -2.9}}, "states_at_the_fermi_level_per_eV_per_atom": 0.58, "mean_states_per_eV_per_atom_in_ranges_from_the_fermi_level": {"−1.5 to 0 eV": 0.57, "−0.3 to 0 eV": 0.51, "0 to 0.3 eV": 0.56, "0 to 1.5 eV": 0.9}, "shares_at_the_fermi_level_percent": {"Cr 3d": 91, "As 4p": 3, "B 2p": 2, "As 4s": 1, "the rest": 3}, "states_at_the_fermi_level_per_eV_per_atom_of_its_element": {"Cr 3d": 0.84, "B 2p": 0.054, "As 4s": 0.032, "As 4p": 0.16}}, "structure": {"cell": {"a": 5.73, "c": 10.672}, "sites": [["Cr", "4c", 0, 0, 0], ["Cr", "16l", 0.1687, 0.6687, 0.1321], ["B", "8h", 0.3833, 0.8833, 0], ["As", "4a", 0, 0, 0.25]], "relaxed_in": "r²SCAN", "starting_structure": "a calculated one from the Open Quantum Materials Database"}, "ground_state": {"method": "r²SCAN", "program": "our DFT code", "energy_above_hull_meV_per_atom": 107, "magnetic_order": "antiferromagnetic"}, "notes_on_the_results": {"notes": ["Within 1.5 eV of the Fermi level the density of states, per eV and atom and averaged over about 0.1 eV, is highest (1.23) at +0.70 eV. Within 1.5 eV of the Fermi level it is lowest (0.41) at −0.25 eV."]}, "run_times": {"this_property": ["Our DFT code, r²SCAN single point with density of states (32 atoms, 144 k-points, 864-point k-mesh for the density of states, spin-polarised): 3.7 min on 16 vCPUs (AMD EPYC)."]}}